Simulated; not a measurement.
{"formula": "CuInSeS", "space_group": "Cc", "property": "second-order optical susceptibility", "method": {"name": "r²SCAN perturbation theory to third order, for the electrons at low frequency with the ions held", "program": "The DFT code, with our own scripts for the figures over directions", "known_error": "The error of these figures isn't known, since our tests against measurement counted no such run."}, "notes": ["The response has local fields but no excitons, and keeps r²SCAN's own gap, which is about 0.3 eV on its k-mesh, though a mesh can miss the band edges.", "Copper's filled 3d levels lie too high in r²SCAN, which often makes the gap far too narrow, so the electrons' response may be several times too large.", "A direction in square brackets is a lattice vector's.", "The remaining notes are on the crystal's structure and ground state.", "r²SCAN puts Cu's and Ag's filled d levels too high, so such a compound's gap is typically 0.6 to 1.1 eV too narrow, and can close."], "caution": "Some of these results are doubtful; see the notes after them.", "structure": {"cell": {"a": 8.006, "b": 8.007, "c": 6.958, "beta": 125.06}, "sites": [["Cu", "4a", 0, 0.1088, 0], ["In", "4a", 0.0193, 0.3709, 0.4992], ["Se", "4a", 0.3713, 0.1419, 0.2489], ["S", "4a", 0.401, 0.3873, 0.7497]], "relaxed_in": "r²SCAN", "starting_structure": "a calculated one from the Open Quantum Materials Database"}, "values": {"powder_d_pm_per_V": null, "largest_d_with_pump_and_harmonic_polarised_alike_pm_per_V": null}, "ground_state": {"method": "r²SCAN", "program": "dft", "energy_above_hull_meV_per_atom": 2, "magnetic_order": "none"}, "notes_on_the_results": {"notes": ["This run failed a check, so its figures are only in these notes, as calculated, and aren't given as values. In r²SCAN the gap is only 0.25 eV, under our limit of 0.3 eV, below which a response of third order may be far off. In r²SCAN the least direct gap is only 0.25 eV, under our limit of 0.7 eV, below which a response of third order depends strongly on the gap, and may not be converged.", "d = χ⁽²⁾/2 in pm/V, with x along a, y along b and z normal to both: d₁₂ = +216, d₃₃ = +193, d₁₁ = +114, d₃₂ = +70.3, d₁₃ = +68.8, d₃₁ = +12.5, and symmetry gives the rest.", "Kurtz and Perry's root mean square over orientations, as for a powder, is 202 pm/V. With the pump and its harmonic polarised alike, d reaches 294 pm/V, along [221].", "The electrons' refractive index at low frequency is 3.215 for light polarised at θ = 25° from z and φ = 0° from x; 3.257 at θ = 65° from z and φ = 180° from x; 3.259 along b (x lies along a, and z is normal to a and b). Miller's ratio, the powder's d over the cube of the mean susceptibility of 9.52, is 0.234 pm/V. The run bounds its own numerical error at 0.49 pm/V in an entry of d."]}, "run_times": {"this_property": ["r²SCAN DFPT Raman tensors and χ⁽²⁾ with their ground state (8 atoms, 4×4×4 k-mesh, 448-point k-mesh for the density and further k-points of its own for the field's response): 32 min on 16 vCPUs (AMD EPYC)."]}}